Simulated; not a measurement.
{"series": "Loss of OEt from MH2(OEt) as a radical, in the gas", "what_changes": "the central atom, M", "about": "These values are gathered from the members' own records, and the series may have further members that aren't given here. A pair of members is compared in the methods that have both. The methods disagree on it if two put it in opposite orders, each by more than any stated margin, and it's otherwise too close to tell if one is within that margin. Signs are counted likewise. A percentage is null where the mean size is within the margin. Agreement between methods doesn't show that they're right.", "quantities": [{"quantity": "the reaction's enthalpy at 298 K, in kJ/mol", "methods_and_checks": ["Single points, in Gaussian bases, on PBE0-D3(BJ) structures, with shared vibrational and spin–orbit terms. CCSD(T) is in a triple-zeta basis, with MP2's correction to quadruple zeta. A member may never have been made. The check that follows covers only the members that are marked as within it. On 36 measured main-group bond enthalpies (nearly all to H, halogens or alkyls, and none of them to Ga or In), ωB97M-V is off by a mean of 10 kJ/mol (3.1%), and passes the marks that were set beforehand."], "members": [{"member": "BH2(OEt)", "ωB97M-V": 587.4, "PBE0-D3(BJ)": 566.3, "r²SCAN-D4": 554.3, "ωB97M(2)": 590.2, "CCSD(T)": 588.4}, {"member": "AlH2(OEt)", "ωB97M-V": 484.2, "PBE0-D3(BJ)": 452.6, "r²SCAN-D4": 452.8, "ωB97M(2)": 486.0, "CCSD(T)": 489.1}, {"member": "GaH2(OEt)", "ωB97M-V": 385.8, "PBE0-D3(BJ)": 371.5, "r²SCAN-D4": 370.9, "ωB97M(2)": 399.9, "CCSD(T)": 405.1}, {"member": "InH2(OEt)", "ωB97M-V": 323.7, "PBE0-D3(BJ)": 307.0, "r²SCAN-D4": 305.7, "ωB97M(2)": 333.9, "CCSD(T)": 336.1}, {"member": "PH2(OEt)", "ωB97M-V": 332.9, "PBE0-D3(BJ)": 312.4, "r²SCAN-D4": 301.7, "ωB97M(2)": 338.0, "CCSD(T)": 334.1}, {"member": "AsH2(OEt)", "ωB97M-V": 272.2, "PBE0-D3(BJ)": 262.3, "r²SCAN-D4": 255.3, "ωB97M(2)": 285.5, "CCSD(T)": 281.4}, {"member": "SbH2(OEt)", "ωB97M-V": 263.6, "PBE0-D3(BJ)": 252.9, "r²SCAN-D4": 248.4, "ωB97M(2)": 276.1, "CCSD(T)": 274.5}, {"member": "BiH2(OEt)", "ωB97M-V": 223.6, "PBE0-D3(BJ)": 215.9, "r²SCAN-D4": 213.6, "ωB97M(2)": 236.4, "CCSD(T)": 236.7}], "agreement": {"margin": 4.0, "all methods": {"on_each_member's_sign": {"agree": 8, "disagree": 0}, "on_each_pair's_order": {"agree": 27, "disagree": 0, "too_close_to_tell": 1}}, "PBE0-D3(BJ) against ωB97M-V": {"on_each_member's_sign": {"agree": 8, "disagree": 0}, "on_each_pair's_order": {"agree": 28, "disagree": 0}, "mean_difference": -16.6, "mean_absolute_difference_as_percent_of_the_mean_size": 4.6, "mean_absolute_difference_in_changes_between_members_as_percent_of_their_mean_size": 6.4}, "r²SCAN-D4 against ωB97M-V": {"on_each_member's_sign": {"agree": 8, "disagree": 0}, "on_each_pair's_order": {"agree": 27, "disagree": 0, "too_close_to_tell": 1}, "mean_difference": -21.3, "mean_absolute_difference_as_percent_of_the_mean_size": 5.9, "mean_absolute_difference_in_changes_between_members_as_percent_of_their_mean_size": 7.3}, "ωB97M(2) against ωB97M-V": {"on_each_member's_sign": {"agree": 8, "disagree": 0}, "on_each_pair's_order": {"agree": 28, "disagree": 0}, "mean_difference": 9.08, "mean_absolute_difference_as_percent_of_the_mean_size": 2.5, "mean_absolute_difference_in_changes_between_members_as_percent_of_their_mean_size": 4.1}, "CCSD(T) against ωB97M-V": {"on_each_member's_sign": {"agree": 8, "disagree": 0}, "on_each_pair's_order": {"agree": 27, "disagree": 0, "too_close_to_tell": 1}, "mean_difference": 9.0, "mean_absolute_difference_as_percent_of_the_mean_size": 2.5, "mean_absolute_difference_in_changes_between_members_as_percent_of_their_mean_size": 5.3}}}, {"quantity": "the length of the bond that breaks, in Å", "methods_and_checks": ["Relaxed in PBE0-D3(BJ), in the DFT code. On 33 measured gas-phase bond lengths, PBE0-D3(BJ) is off by a mean of 0.009 Å (0.5%), and passes the marks that were set beforehand."], "members": [{"member": "BH2(OEt)", "PBE0-D3(BJ)": 1.338}, {"member": "AlH2(OEt)", "PBE0-D3(BJ)": 1.687}, {"member": "GaH2(OEt)", "PBE0-D3(BJ)": 1.776}, {"member": "InH2(OEt)", "PBE0-D3(BJ)": 1.989}, {"member": "PH2(OEt)", "PBE0-D3(BJ)": 1.634}, {"member": "AsH2(OEt)", "PBE0-D3(BJ)": 1.783}, {"member": "SbH2(OEt)", "PBE0-D3(BJ)": 1.959}, {"member": "BiH2(OEt)", "PBE0-D3(BJ)": 2.063}]}]}